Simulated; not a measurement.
{"formula": "Ag2TcBr4F2", "space_group": "P-1", "property": "magnetic ground state among collinear orders", "method": {"name": "r²SCAN+rVV10", "program": "dft", "known_error": "On insulators without a U in our tests, it told rightly whether a magnet has a net moment or is an antiferromagnet in 124 of 135, missed measured ordered moments by 0.4 μB on average, and gave an order to 9 of 22 that really have none. Its competing phases and elements may have used any of our builds. Put on one zero, their energies agreed within 0.13 meV per atom in nine of ten, but about one magnetic run in fifty ended in another state."}, "notes": ["The moments are spins alone, and a site's is that within a sphere whose radius is about 0.4 of its atom's shortest bond. That holds only a third to three quarters of a 4d or 5d ion's spin.", "Without a U, the gap in r²SCAN+rVV10 of a compound with moments on an open d shell can be several times too narrow."], "caution": "Some of these results are doubtful; see the notes after them.", "values": {"magnetic_order": "antiferromagnetic", "kind_of_order_is_decided_in_this_method": true, "net_moment_μB_per_formula_unit": 0.0, "site_moments_μB": {"Tc": [1.58, -1.58], "F": [0.13, -0.13]}, "list_of_orders": [{"order": "the ground state's order (spins opposed in none of the Tc–Tc pairs at 6.25 Å, all at 6.33 Å and all at 6.35 Å)", "energy_meV_per_magnetic_atom": -10.6}, {"order": "spins opposed in all of the Tc–Tc pairs at 6.25 Å, none at 6.33 Å and none at 6.35 Å", "energy_meV_per_magnetic_atom": -10.1}, {"order": "spins opposed in all of the Tc–Tc pairs at 6.25 Å, all at 6.33 Å and none at 6.35 Å", "energy_meV_per_magnetic_atom": -7.5}, {"order": "spins opposed in none of the Tc–Tc pairs at 6.25 Å, all at 6.33 Å and none at 6.35 Å", "energy_meV_per_magnetic_atom": -6.4}, {"order": "parallel spins", "energy_meV_per_magnetic_atom": 0}]}, "structure": {"cell": {"a": 6.254, "b": 6.327, "c": 6.353, "alpha": 105.71, "beta": 110.67, "gamma": 111.07}, "sites": [["Ag", "2i", 0.4565, 0.7102, 0.2498], ["Tc", "1a", 0, 0, 0], ["Br", "2i", 0.1163, 0.288, 0.8], ["Br", "2i", 0.4875, 0.1698, 0.285], ["F", "2i", 0.0187, 0.2674, 0.2491]], "relaxed_in": "r²SCAN+rVV10", "starting_structure": "a calculated one from the Alexandria database"}, "ground_state": {"method": "r²SCAN+rVV10", "program": "dft", "energy_above_hull_meV_per_atom": 21}, "notes_on_the_results": {"notes": ["By their coarse meshes of k-points, the list's energies can be several meV off.", "The crystal's relaxation began in space group C2/m with 9 atoms in the primitive cell, and didn't keep that symmetry.", "Spins are parallel out to 6.25 Å, and opposed in all of the Tc–Tc pairs at 6.33 Å and in all at 6.35 Å. The spins form alternating (0 1 −1) layers, 5.1 Å apart. With its spins parallel, the net moment is 3.00 μB per formula unit, which counts the spin outside the spheres too.", "This is the lowest state found from 25 collinear starts. The list's distances and energies, per Tc, are from rougher runs with fewer k-points, on one structure close to the final one. With the two compared states relaxed and with the full k-points, this state lies 10.3 meV per Tc below parallel spins. The list leaves out further states.", "Parallel spins end 687 meV per Tc lower from a later start than from their first one, which may come from another structure, other moments or another filling of the orbitals."]}}